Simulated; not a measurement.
{"formula": "Y", "space_group": "P6_3/mmc", "property": "optical response and colour of a metal", "method": {"name": "r²SCAN", "program": "dft", "known_error": "In our tests on 21 metals, its reflectance near 633 nm missed the measured one by 4 percentage points in the median, but by 19 to 28 in copper, TiN and AuAl₂, and in an earlier test by 38 in VN."}, "notes": ["The spectrum is that of independent particles, without local fields or spin–orbit coupling. The free electrons' damping isn't calculated, but taken as 0.1 eV. The transitions between bands are smeared by 0.1 eV, and their lifetimes, which would smooth peaks and dips, are left out.", "A reflectance is a flat surface's at normal incidence, and the colour is that of its mirror reflection in daylight. They and ε are means over polarisations. The film is free-standing and has that mean ε, and the sunlight is AM1.5G. The sphere is far smaller than the wavelength, and a value for a range is a mean over photon energy. The dip is the lowest clear local minimum from 390 to 750 nm, and its place is only rough.", "These are the figures of the magnetic order that is given, and can change much with that order. The plasma energy and colour can be far off if the moments are false.", "The lowest plasmon is taken as the first energy at which ε₁ rises through zero with an ε₂ under 2, or under 5 if that zero is sharp. The strongest peak of energy loss can lie far higher.", "The remaining notes are on the crystal's structure and ground state.", "r²SCAN can give a metal moments that are too large, or that the real one lacks, and can choose the wrong order."], "caution": "The crystal's structure or ground state is in some doubt; see the notes after the results.", "values": {"unscreened_plasma_energy_of_free_electrons_eV": 3.04, "least_unscreened_plasma_energy_over_polarisations_eV": 2.73, "polarisation_of_plasmon_and_onset": "along c", "lowest_plasmon_eV": 6.67, "interband_onset_eV": null, "reflectance_percent": {"450 nm": 55, "550 nm": 54, "633 nm": 52, "650 nm": 50}, "permittivity_at_633_nm": {"ε1": 2.6, "ε2": 20}, "dip_in_reflectance": {"wavelength_nm": 680, "reflectance_percent": 48}, "interband_ε2": {"0.5 eV": 20, "0.75 eV": 27, "1 eV": 28, "1.25 eV": 23, "1.5 eV": 23, "2 eV": 20, "3 eV": 11, "5 eV": 4.1}, "colour_CIELAB": {"L*": 78, "a*": 0, "b*": -1, "C*": 1}, "sunlight_absorbed_by_an_opaque_piece_percent": 46, "daylight_through_a_10_nm_film_percent": 25, "width_of_hyperbolic_range_eV": 0.0, "absorption_of_a_small_sphere_in_water_um2_per_um3": {"400 to 700 nm": 18, "700 to 1350 nm": 6.1}, "mean_interband_ε2_from_800_to_2500_nm": 25}, "structure": {"cell": {"a": 3.641, "c": 5.879}, "sites": [["Y", "2c", "1/3", "2/3", 0.25]], "relaxed_in": "r²SCAN", "starting_structure": "a measured one from the Crystallography Open Database"}, "ground_state": {"method": "r²SCAN", "program": "dft", "energy_above_hull_meV_per_atom": 0, "magnetic_order": "ferromagnetic"}, "notes_on_the_results": {"notes": ["The free electrons' plasma energy is 3.04 eV (2.7 across c and 3.6 along c). The plasmon is given for light polarised along c, where the crystal conducts best. That polarisation's ε₁ first rises through zero at 0.62 eV, but with an ε₂ of 21 that is too damped to count as a plasmon. The lowest zero that is sharp, or has little loss, is the plasmon at 6.67 eV. By axis, the lowest plasmons are: none under 8 eV (a zero at 0.42 eV is too damped) across c and 6.67 eV (a zero at 0.62 eV is too damped) along c.", "Up to 8 eV, the mean ε₂ of the transitions between bands has a local peak of 28 at 0.9 eV. For light polarised along c, the ε₂ of the transitions between bands is already over 1 at 0.3 eV, the lowest energy that is looked at, so no onset is given. A clear window, in which it stays under 1 just above the plasmon, is looked for only where the plasmon lies under 5 eV.", "Between 0.5 and 5 eV, a small sphere of it in water absorbs with its most prominent peak at 4.24 eV, where its cross-section for each volume is 100 μm² per μm³ and ε is −2.3 + 3.5i for the polarisation that absorbs most. The sphere's plasmon needs ε₁ near −3.5 and a small ε₂.", "From 6.68 eV to 7.21 eV, ε₁ is negative for one polarisation and positive for another, and that is the widest of several such stretches. But to count as hyperbolic it has to be larger in size than ε₂ in both, and no such range is 0.05 eV wide. Within that stretch it comes nearest at 6.76 eV, where ε is −0.12 + 3.0i across c and 0.32 + 1.7i along c.", "The remaining notes are on the crystal's structure and ground state.", "Learned potentials relaxed some other structures of this formula and put them higher, and DFT didn't calculate them, so one may still be lower."]}, "run_times": {"this_property": ["r²SCAN single point with independent-particle optics (2 atoms, 3,888 k-points, 29 empty bands, spin-polarised): 2.7 min on 4 vCPUs (AMD EPYC)."]}}